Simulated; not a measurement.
{"material": "monolayer PdS₂ on Ca₂N", "family": "contacts to monolayer semiconductors", "design": {"channel": "PdS2", "contact": "Ca2N", "face": null}, "system": "monolayer PdS₂ on Ca₂N", "channel": "PdS₂", "contact": "Ca₂N", "contact_structure": "rhombohedral", "contact_face": "(0001)", "method": "One unstrained sheet on a slab of the contact, relaxed in r²SCAN+rVV10 by our DFT code, with 0.1 eV of Gaussian smearing, from a structure that the learned potential PET-MAD had chosen and relaxed. The free sheet's HSE06 band edges, with spin–orbit shifts from r²SCAN in VASP, are placed by the electrostatic potential at the sheet's innermost atoms. The values are the cells' weighted mean.", "check_against_measurements": {"summary": "Against published spectra of 18 monolayers on clean conductors (such as those of Bruix et al.), hole barriers were 0.20 eV off (root mean square, and 0.64 at worst), and the change from one channel to another 0.13 eV off, while three monolayer transistors' electron barriers (Xing et al. and Liu et al.) were 0.16 to 0.63 eV under the calculated ones. The change from one contact to another is much less sure: in those spectra it was 0.23 eV off, no better than predicting no change (0.20), and in devices, mostly of thicker flakes that were calculated as one sheet, it was 0.34 eV off against 0.42, a gain that rests on one laboratory's series, with only 5 of 14 large calculated changes measured at half their size or more. One more measured contact gave no result, as its relaxation didn't settle. A later comparison, with one spectrum each of MoSSe, WSSe, PtTe₂, phosphorene, arsenene and PbI₂ (such as that of Sakano et al.), was worse: their hole barriers were 0.38 eV off (0.73 for phosphorene), and a change of channel 0.41 eV, against 0.73 for predicting none. Beyond those, only the dichalcogenides of Mo and W, PtSe₂, InSe and GaSe were compared. The other properties, the metallic compounds and most of the other contacts weren't.", "properties": {"electron barrier": {"bar": "missed, with an error of 0.23 eV in a change of contact in spectra, against 0.20 for predicting no change, though it met the bar in devices and, over all the spectra, for a change of channel", "least_change_taken_as_resolved": "0.45 eV"}, "hole barrier": {"bar": "missed, with an error of 0.23 eV in a change of contact in spectra, against 0.20 for predicting no change, though it met the bar in devices and, over all the spectra, for a change of channel", "least_change_taken_as_resolved": "0.45 eV"}}, "failed": {"a barrier's change between two contacts, against spectra": "an error in a change of 0.23 eV, against a bar of 0.40 and 0.20 for predicting no change, though it beat that against devices"}}, "limits": "This is an ideal, clean and static contact to an undoped sheet, unlike a metal that is evaporated straight onto one. The free sheet's edges are moved rigidly, which leaves out the contact's screening of the gap and the mixing of their states. Barriers read from transistors can be far lower. Only pure Fe, Co and Ni have spin, and no charge density wave is looked for, though a contact's free top layer can relax into one. The sheet can shift one thin slab's work function by up to about 0.3 eV.", "caution": "Some of these results are doubtful; see the notes after them.", "definitions": "The electron barrier is the sheet's conduction edge less the Fermi level, and the hole barrier the Fermi level less its valence edge. The spacing is between the two facing planes of atoms. The work of separation parts the two without letting either relax.", "free_sheet": {"structure": "pentagonal", "lattice_A": [5.407, 5.526], "ionisation_energy_eV": 6.224, "electron_affinity_eV": 3.987}, "values": {"electron_barrier_eV": 0.695, "hole_barrier_eV": 1.542, "work_function_of_slab_underside_eV": 3.588, "vacuum_level_change_on_adding_sheet_eV": 0.901, "rigid_work_of_separation_J_per_m2": 2.195, "spacing_between_outer_planes_A": 2.431}, "cells": [{"contact_thickness": "2 layers", "contact_strains": [0.0417, -0.031], "area_A2": 179.28, "weight": 1, "values": {"electron_barrier_eV": 0.695, "hole_barrier_eV": 1.542, "work_function_of_slab_underside_eV": 3.588, "vacuum_level_change_on_adding_sheet_eV": 0.901, "rigid_work_of_separation_J_per_m2": 2.195, "spacing_between_outer_planes_A": 2.431}, "largest_force_eV_per_A": 0.028, "structure_from_learned_potential": {"cell_A": [[5.407, 11.052, 0.0], [-10.814, 11.052, 0.0], [0.0, 0.0, 27.045]], "symbols": ["S", "S", "Pd", "Pd", "S", "S", "S", "S", "Pd", "Pd", "S", "S", "S", "S", "Pd", "Pd", "S", "S", "S", "S", "Pd", "Pd", "S", "S", "S", "S", "Pd", "Pd", "S", "S", "S", "S", "Pd", "Pd", "S", "S", "Ca", "Ca", "Ca", "Ca", "Ca", "Ca", "Ca", "Ca", "Ca", "Ca", "Ca", "Ca", "Ca", "Ca", "Ca", "Ca", "N", "N", "N", "N", "N", "N", "N", "N", "N", "N", "N", "N", "N", "N", "N", "N", "Ca", "Ca", "Ca", "Ca", "Ca", "Ca", "Ca", "Ca", "Ca", "Ca", "Ca", "Ca", "Ca", "Ca", "Ca", "Ca", "Ca", "Ca", "Ca", "Ca", "Ca", "Ca", "Ca", "Ca", "Ca", "Ca", "Ca", "Ca", "Ca", "Ca", "Ca", "Ca", "N", "N", "N", "N", "N", "N", "N", "N", "N", "N", "N", "N", "N", "N", "N", "N", "Ca", "Ca", "Ca", "Ca", "Ca", "Ca", "Ca", "Ca", "Ca", "Ca", "Ca", "Ca", "Ca", "Ca", "Ca", "Ca"], "positions_A": [[-11.495, 24.491, 19.855], [-9.865, 27.284, 19.803], [-9.403, 25.105, 19.1], [-6.777, 27.863, 18.693], [-8.976, 28.506, 18.338], [-7.355, 25.655, 18.242], [-11.48, 30.038, 20.005], [-10.08, 32.764, 19.753], [-9.442, 30.668, 19.106], [-6.514, 33.398, 19.069], [-8.01, 34.101, 17.534], [-7.327, 31.332, 18.377], [-11.019, 35.027, 17.561], [-10.133, 38.02, 18.965], [-9.078, 36.046, 18.208], [-6.638, 38.946, 19.301], [-8.726, 39.52, 18.467], [-6.98, 36.862, 18.475], [-6.127, 18.883, 19.509], [-4.49, 21.765, 19.434], [-3.996, 19.55, 18.987], [-1.187, 22.218, 18.617], [-3.385, 22.94, 18.064], [-1.801, 20.032, 18.6], [-6.12, 24.524, 19.544], [-4.632, 27.284, 19.279], [-4.099, 25.151, 18.609], [-1.373, 27.984, 18.43], [-3.55, 28.684, 18.066], [-2.227, 26.003, 17.665], [-6.193, 29.964, 19.49], [-4.52, 32.711, 20.045], [-4.048, 30.688, 18.999], [-1.267, 33.425, 18.988], [-3.496, 33.952, 18.68], [-1.869, 31.307, 18.435], [0.068, 0.026, 15.971], [2.708, 5.477, 15.562], [-0.217, 3.467, 15.84], [2.381, 8.928, 15.852], [-0.592, 6.903, 15.91], [-3.664, 4.802, 15.947], [2.055, 12.458, 15.887], [-1.042, 10.404, 15.807], [-3.98, 8.337, 15.943], [-1.419, 13.769, 15.763], [-4.389, 11.716, 15.551], [-7.388, 9.768, 15.873], [-1.669, 17.255, 16.021], [-4.844, 15.1, 15.743], [-7.682, 13.132, 15.629], [-5.068, 18.589, 15.998], [-2.473, 3.22, 14.628], [0.267, 8.729, 14.655], [-2.774, 6.661, 14.736], [-0.066, 12.202, 14.565], [-3.129, 10.046, 14.446], [-6.152, 8.045, 14.774], [-0.418, 15.68, 14.717], [-3.511, 13.589, 14.356], [-6.568, 11.436, 14.344], [-3.826, 17.034, 14.698], [-6.874, 14.955, 14.247], [0.875, 1.822, 14.541], [-4.161, 20.47, 14.774], [3.645, 7.39, 14.542], [0.529, 5.29, 14.505], [3.293, 10.829, 14.713], [-1.246, 1.594, 13.412], [1.453, 7.159, 13.303], [-1.599, 5.054, 13.405], [1.174, 10.585, 13.405], [-1.878, 8.437, 13.383], [-4.933, 6.445, 13.525], [0.805, 14.073, 13.405], [-2.214, 11.942, 13.222], [-5.298, 9.779, 13.29], [-2.576, 15.488, 13.382], [-5.627, 13.323, 13.119], [-8.724, 11.218, 13.323], [-2.906, 18.874, 13.54], [-5.894, 16.86, 13.273], [1.752, 3.64, 13.201], [4.565, 9.236, 13.469], [-4.168, 20.492, 9.497], [-6.871, 14.966, 9.497], [-9.913, 12.894, 9.497], [-7.209, 18.42, 9.497], [0.563, 5.296, 9.497], [-2.478, 3.224, 9.497], [3.267, 10.822, 9.497], [0.225, 8.75, 9.497], [-2.816, 6.677, 9.497], [-0.113, 12.203, 9.497], [-3.154, 10.131, 9.497], [-6.196, 8.059, 9.497], [-0.451, 15.657, 9.497], [-3.492, 13.585, 9.497], [-6.533, 11.513, 9.497], [-3.83, 17.039, 9.497], [-1.239, 1.612, 8.206], [1.464, 7.138, 8.206], [-1.577, 5.066, 8.206], [1.126, 10.592, 8.206], [-1.915, 8.519, 8.206], [-4.956, 6.447, 8.206], [0.788, 14.046, 8.206], [-2.253, 11.973, 8.206], [-5.294, 9.901, 8.206], [-2.591, 15.427, 8.206], [-5.632, 13.355, 8.206], [-8.674, 11.282, 8.206], [-2.929, 18.881, 8.206], [-5.97, 16.808, 8.206], [1.802, 3.684, 8.206], [4.506, 9.21, 8.206], [0.0, 0.0, 7.0], [2.704, 5.526, 7.0], [-0.338, 3.454, 7.0], [2.366, 8.98, 7.0], [-0.676, 6.908, 7.0], [-3.717, 4.835, 7.0], [2.028, 12.434, 7.0], [-1.014, 10.361, 7.0], [-4.055, 8.289, 7.0], [-1.352, 13.815, 7.0], [-4.393, 11.743, 7.0], [-7.435, 9.671, 7.0], [-1.69, 17.269, 7.0], [-4.731, 15.197, 7.0], [-7.773, 13.124, 7.0], [-5.069, 18.65, 7.0]]}, "structure_after_dft": {"cell_A": [[5.407, 11.052, 0.0], [-10.814, 11.052, 0.0], [0.0, 0.0, 27.045]], "symbols": ["S", "S", "Pd", "Pd", "S", "S", "S", "S", "Pd", "Pd", "S", "S", "S", "S", "Pd", "Pd", "S", "S", "S", "S", "Pd", "Pd", "S", "S", "S", "S", "Pd", "Pd", "S", "S", "S", "S", "Pd", "Pd", "S", "S", "Ca", "Ca", "Ca", "Ca", "Ca", "Ca", "Ca", "Ca", "Ca", "Ca", "Ca", "Ca", "Ca", "Ca", "Ca", "Ca", "N", "N", "N", "N", "N", "N", "N", "N", "N", "N", "N", "N", "N", "N", "N", "N", "Ca", "Ca", "Ca", "Ca", "Ca", "Ca", "Ca", "Ca", "Ca", "Ca", "Ca", "Ca", "Ca", "Ca", "Ca", "Ca", "Ca", "Ca", "Ca", "Ca", "Ca", "Ca", "Ca", "Ca", "Ca", "Ca", "Ca", "Ca", "Ca", "Ca", "Ca", "Ca", "N", "N", "N", "N", "N", "N", "N", "N", "N", "N", "N", "N", "N", "N", "N", "N", "Ca", "Ca", "Ca", "Ca", "Ca", "Ca", "Ca", "Ca", "Ca", "Ca", "Ca", "Ca", "Ca", "Ca", "Ca", "Ca"], "positions_A": [[-11.503, 24.553, 19.97], [-9.782, 27.378, 19.944], [-9.392, 25.167, 19.223], [-6.936, 27.956, 18.415], [-9.115, 28.617, 18.366], [-7.368, 25.597, 18.21], [-11.412, 30.182, 20.187], [-9.969, 32.983, 19.759], [-9.391, 30.818, 19.206], [-6.471, 33.437, 19.155], [-7.9, 34.05, 17.496], [-7.265, 31.374, 18.422], [-11.175, 35.414, 17.827], [-9.888, 38.217, 18.462], [-8.962, 36.034, 18.206], [-6.53, 39.041, 19.385], [-8.517, 39.801, 18.308], [-6.892, 36.942, 18.562], [-6.072, 18.99, 19.556], [-4.384, 21.852, 19.68], [-3.886, 19.68, 19.173], [-1.132, 22.342, 18.633], [-3.39, 22.765, 18.052], [-1.676, 20.166, 18.761], [-6.104, 24.649, 19.588], [-4.693, 27.271, 17.997], [-4.082, 24.99, 18.431], [-1.184, 28.042, 18.439], [-3.384, 28.874, 17.862], [-1.959, 25.851, 17.968], [-6.105, 29.932, 19.411], [-4.493, 32.762, 20.175], [-3.984, 30.809, 19.016], [-1.168, 33.495, 19.127], [-3.435, 34.008, 18.848], [-1.699, 31.402, 18.368], [0.073, -0.028, 15.974], [2.751, 5.38, 15.628], [-0.246, 3.467, 15.8], [2.423, 8.848, 15.828], [-0.51, 6.856, 15.839], [-3.605, 4.829, 15.927], [2.098, 12.427, 15.914], [-0.991, 10.358, 15.829], [-3.925, 8.305, 15.926], [-1.344, 13.76, 15.814], [-4.41, 11.745, 15.709], [-7.386, 9.675, 15.912], [-1.615, 17.209, 15.928], [-4.751, 15.099, 15.701], [-7.696, 13.114, 15.685], [-5.03, 18.508, 15.979], [-2.431, 3.2, 14.622], [0.303, 8.715, 14.607], [-2.741, 6.653, 14.672], [-0.006, 12.181, 14.621], [-3.131, 10.06, 14.509], [-6.121, 8.017, 14.758], [-0.365, 15.643, 14.678], [-3.481, 13.547, 14.388], [-6.537, 11.42, 14.489], [-3.766, 16.99, 14.618], [-6.842, 14.891, 14.315], [0.918, 1.784, 14.568], [-4.13, 20.42, 14.773], [3.684, 7.305, 14.537], [0.595, 5.249, 14.404], [3.331, 10.792, 14.727], [-1.206, 1.556, 13.424], [1.519, 7.109, 13.282], [-1.554, 5.034, 13.356], [1.209, 10.568, 13.423], [-1.851, 8.458, 13.381], [-4.886, 6.425, 13.477], [0.859, 14.031, 13.423], [-2.201, 11.913, 13.31], [-5.263, 9.795, 13.368], [-2.522, 15.414, 13.346], [-5.598, 13.268, 13.179], [-8.675, 11.184, 13.385], [-2.88, 18.84, 13.495], [-5.884, 16.79, 13.273], [1.8, 3.596, 13.204], [4.594, 9.175, 13.472], [-4.168, 20.492, 9.509], [-6.871, 14.966, 9.509], [-9.913, 12.894, 9.509], [-7.209, 18.42, 9.509], [0.563, 5.296, 9.509], [-2.478, 3.224, 9.509], [3.267, 10.822, 9.509], [0.225, 8.75, 9.509], [-2.816, 6.677, 9.509], [-0.113, 12.203, 9.509], [-3.154, 10.131, 9.509], [-6.196, 8.059, 9.509], [-0.451, 15.657, 9.509], [-3.492, 13.585, 9.509], [-6.533, 11.513, 9.509], [-3.83, 17.039, 9.509], [-1.239, 1.612, 8.189], [1.464, 7.138, 8.189], [-1.577, 5.066, 8.189], [1.126, 10.592, 8.189], [-1.915, 8.519, 8.189], [-4.956, 6.447, 8.189], [0.788, 14.046, 8.189], [-2.253, 11.973, 8.189], [-5.294, 9.901, 8.189], [-2.591, 15.427, 8.189], [-5.632, 13.355, 8.189], [-8.674, 11.282, 8.189], [-2.929, 18.881, 8.189], [-5.97, 16.808, 8.189], [1.802, 3.684, 8.189], [4.506, 9.21, 8.189], [0.0, 0.0, 7.016], [2.704, 5.526, 7.016], [-0.338, 3.454, 7.016], [2.366, 8.98, 7.016], [-0.676, 6.908, 7.016], [-3.717, 4.835, 7.016], [2.028, 12.434, 7.016], [-1.014, 10.361, 7.016], [-4.055, 8.289, 7.016], [-1.352, 13.815, 7.016], [-4.393, 11.743, 7.016], [-7.435, 9.671, 7.016], [-1.69, 17.269, 7.016], [-4.731, 15.197, 7.016], [-7.773, 13.124, 7.016], [-5.069, 18.65, 7.016]]}}], "notes_on_the_results": {"notes": ["the contact's top layer has distorted, by up to 0.27 Å, as in a charge density wave that fits this cell or by the sheet's pull, while the slab's bottom was held flat, so the barriers and the step in the vacuum level include any change that this makes in the contact", "the atoms of the sheet's lowest plane lie from 1.66 to 3.01 Å over the contact's top plane, and the barriers are means over places that differ by up to 0.93 eV", "a bond in the sheet has changed by over 10%, so the barriers only say where the free sheet's edges would lie"]}, "run_times": ["starting structure from the learned potential PET-MAD (132 atoms): 193 s on 16 vCPUs (AMD EPYC).", "r²SCAN+rVV10 relaxation in our DFT code (132 atoms): 1,401 s on 60 vCPUs (AMD EPYC).", "r²SCAN+rVV10 single point in our DFT code (132 atoms): 528 s on 60 vCPUs (AMD EPYC).", "r²SCAN+rVV10 single points on the whole and its two parts in our DFT code (132 atoms): 315 s on 60 vCPUs (AMD EPYC)."]}